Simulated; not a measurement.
{"formula": "CdSe", "space_group": "P6_3mc", "property": "the optical frequencies, with the atoms that move in each", "method": {"name": "lattice dynamics at Γ, starting from the crystal as relaxed in AM05", "program": "VASP 6.6.1", "run_in": "AM05", "as_run": ["VASP calculated the vibrations at Γ from displacements in AM05, for the relaxed crystal."], "in_general": "The harmonic frequencies at the zone centre of the primitive cell are calculated in the ground state's own method and magnetic order, for a metal or an insulator. They leave out the longitudinal shift, anharmonicity and the rest of the zone, so they can't show that a crystal is stable. Against 15 or more crystals' measurements, r²SCAN's and HSE06's highest frequency was typically 2 or 3% off, more if soft. Our DFT code gives the force constants, or VASP the forces on displaced atoms, from which our own scripts take them. The scripts impose the crystal's symmetry and the acoustic sum rule, and find the modes."}, "notes": ["VASP calculated the vibrations at Γ from displacements in AM05, for the relaxed crystal."], "structure": {"cell": {"a": 4.318, "c": 7.044}, "sites": [["Cd", "2b", "1/3", "2/3", 0], ["Se", "2b", "1/3", "2/3", 0.3759]], "relaxed_in": "AM05", "starting_structure": "a measured one from the Crystallography Open Database"}, "values": {"lowest_optical_vibration_at_Γ_in_cm⁻¹": 35, "highest_vibration_at_Γ_without_the_longitudinal_shift_in_cm⁻¹": 180}, "notes_on_the_results": {"notes": ["Optical vibrations at Γ in cm⁻¹, each with the element that has the largest share of its kinetic energy: 35 (×2, 66% Cd), 120 (87% Cd), 160 (59% Se), 165 (×2, 59% Se), 167 (×2, 66% Se), 180 (87% Se). In a polar crystal these are the transverse frequencies.", "Each element's frequency in cm⁻¹, if one of its atoms moved in every primitive cell, all in step, with the other atoms held, as a root mean square over sites and directions: Cd 109 and Se 138. The root mean square of all the frequencies at Γ, with the three acoustic ones as zero, is 124 cm⁻¹."]}, "run_times": {"this_calculation": ["VASP, AM05 forces in one displaced cell for Γ phonons, 8 runs (4 atoms): from 41 s (486 k-points) to 2.6 min (1,764 k-points) on 16 vCPUs, summing to 12 min."]}}